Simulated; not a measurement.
{"film": "amorphous In–Ga–Zn oxide (In:Ga:Zn = 1:1:4)", "defect": "one H in an oxygen vacancy", "series": "Single H atoms in oxygen vacancies in amorphous In–Ga–Zn oxide (In:Ga:Zn = 1:1:4), from site to site", "method": "Plane-wave PAW DFT in our DFT code, at the one k-point (¼, ¼, ¼) and at the film's own fixed lattice. r²SCAN found the structures, with the middle of a smooth cutoff at 330 eV in the searches and then at 540 eV. HSE06, DD-PBE0 and HISS are single points at those structures, at 510 eV. DD-PBE0 has 1/ε∞ = 0.272 of exact exchange, by the film's calculated ε∞, and HISS is a double range-separated hybrid. An even number of electrons was relaxed without spin, and then tested for a lower magnetic state in r²SCAN, but in the hybrids only at saddles with a narrow gap. \"HSE06, relaxed\" is no single point, but has each structure converged again in HSE06. At each charge DFT relaxed starting structures about the site, and for a full shell that stayed there a learned potential proposed more. The lowest form at the site was taken, which needn't be the lowest in the cell. Where hops were searched, it then settled, step by step, into any lower minimum that it reaches with its electrons kept, either over less than 0.2 eV or, if that minimum is no hop away, by a way no higher than its lowest hop. Values are for the settled form unless they say otherwise. Only forms with the H on metal were searched, and a hydroxyl beside trapped electrons may lie lower. Further electrons count as the defect's if a metal within 4.2 Å of the H has a good share of them, so their trap may be a new bond beside it. Some starts at −1 moved metals or an O by 1 to 3 Å to make room for one, and how fast such a form arises is unknown. The learned potential followed up only the first round of those starts, and only where that gave a new or lower form. A formation energy has the Fermi level at the conduction edge, counts O from ½O₂ and H from ½H₂ at rest, and has Kumagai and Oba's correction for a charge's images. A level (q/q′) is the Fermi level at which those charges tie. Levels are counted from the same method's conduction edge in the perfect cell, with its atoms at rest, so a negative one is in the gap and a positive one in the band. That edge is at Γ, from a 2×2×2 mesh. Electrons that spread over more than a quarter of the atoms are the band's, and give no value. Atoms' shares and charges, lengths and harmonic wavenumbers are r²SCAN's. A free energy adds the ideal gas and three modes for each atom that comes or goes, and no other change in the film's vibrations or edges. To see whether the glass itself had relaxed, each full shell's form was undone, with any missing O put back in the best of up to 25 holes. A form one hop away wasn't, and may include such a gain. It's the end of one of the lowest few hops, and others may end lower. In, Ga and Zn count as bonded to O within 2.65, 2.35 and 2.5 Å, and to H within 2.45, 2.2 and 2.25. A bond to O is broken or made if it passes that by 0.15 Å on both sides. Coordinates are in Å from the O, the vacant site, the H or the middle of two H.", "film's_making": "The film is modelled by 6 cubic, periodic and stoichiometric cells of 156 atoms, with no surface and no hydrogen of their own. A learned potential cooled each from a melt, at 10 K/ps from 1,900 to 700 K, at no pressure. 2 more of this film's cells were dropped for beginning to crystallise. r²SCAN relaxed the cells to zero pressure, though a cube keeps a shear stress of about 1 GPa, and aged them: it put a vacancy (neutral, and +2) or a proton at each O, or a hydride beside each metal atom, relaxed, undid that and relaxed again, and kept any form that was over 0.04 eV lower with no O–O or metal–metal bond. A wider search can still find lower ones. A sputtered or ALD film isn't made so, and its structure may differ.", "known_errors": "At 34 sites r²SCAN's search was repeated with twice the effort and another seed. Of their 60 forms, 49 kept their energy within 0.05 eV. Seven came out lower, by up to 0.4 eV (about 30% of r²SCAN's gap), and four higher, by up to 0.75. Forms in five compositions were relaxed again in cells eight times as large, in r²SCAN at the lower cutoff and with no new search. Some bare vacancies then gave their electrons to the band, and fell by 0.4 to 1.5 eV (30% of r²SCAN's gap or more), so the small cell can hold forms that a film wouldn't. They were all three neutral ones whose filled level lay within 0.3 eV of the conduction edge, three of 13 from there to 0.7, and seven of nine at +1 within 0.6, but none of 13 deeper forms. With electrons kept at the defect, 39 levels moved by 0.05 eV (root mean square; 4% of that gap), and 81 formation energies by 0.06, but 20 others, in which more than five atoms move over 0.5 Å, by 0.18 (15%). At the same structures, 16 r²SCAN levels differed in VASP by 0.04 eV, and 40 formation energies by 0.07 (root mean squares; 3 and 5% of the gap). From each method's conduction edge, 29 levels lay on average 0.57 eV higher in r²SCAN than in the RPA with G₀W₀'s edge, and 0.40 higher in HSE06 (19 and 14% of G₀W₀'s gap). DD-PBE0's and HISS's differed from the RPA's by 2 and 5% of it (root mean squares), though their gaps are 17% wider. Those tests were made before starts that rearrange the film were added at −1. With about twice the starts, that form's energy then stayed within 0.05 eV at 11 of 16 sites, fell at two, by up to 0.7 eV (about half of r²SCAN's gap), and rose at three, by up to 0.5. In cells eight times as large, 20 forms with two electrons trapped beside one H were relaxed again too. Five of the nine whose filled level lay over r²SCAN's conduction edge or within 0.3 eV of it gave them to the band, but none of 11 deeper ones. With their electrons kept, their levels moved by 0.05 eV (root mean square; 3% of r²SCAN's gap). ", "lab_check": "We found no measured thermodynamic level or formation energy of this defect in an amorphous film, so those and their trends with composition are unchecked. In crystalline ZnO, r²SCAN makes H on an O site a shallow donor, as is observed. Five of hydrogen's harmonic wavenumbers in crystalline ZnO and In₂O₃ were 5.3% from measured ones in r²SCAN (root mean square, with the stretches' anharmonicity taken out), which just misses our bar of 5%. This defect's two were 8% low and 5% high. HSE06's gap of amorphous InGaZnO₄ is 21% under measured ones, and DD-PBE0's and HISS's are 8 to 9% over.", "cell": {"atoms": "In12 Ga12 Zn48 O84", "side_Å": 12.46, "film's_density_g/cm³": 5.7}, "site": "cell 3, site 113 (GaZn3), an O that was chosen at random, apart from its cell's others", "that_O_in_the_perfect_film": {"its_metals_(and_how_many_O_each_has)": "Ga at 1.78 Å (4 O), Zn at 1.96 Å (4 O), Zn at 2.04 Å (4 O), Zn at 2.38 Å (5 O)", "Bader_charge_e": -1.3, "electron's_potential_energy_over_the_mean_at_O_eV": -0.1, "atoms_within_3.5_Å_xyz": "O 0.00 0.00 0.00; Ga -1.61 0.39 -0.67; Zn 1.20 0.44 1.48; Zn 1.55 0.13 -1.31; Zn -0.37 -1.84 1.46; O 2.70 0.64 0.25; O 1.53 -1.56 1.83; O -0.87 -2.80 -0.29; O -2.12 -0.97 1.90; O 1.45 2.07 -1.67; O -2.55 1.61 0.42; Zn -0.96 2.76 0.94; O -1.63 1.68 -2.09; O 1.76 -1.54 -2.17; O -2.91 -0.81 -1.08; O -1.11 1.73 2.59; Zn 0.79 -2.96 -1.24; O 1.04 2.97 1.43; Zn 2.32 2.58 0.02"}, "cell's_gap_eV": {"r²SCAN": 1.22, "HSE06": 2.38, "DD-PBE0": 3.29, "HISS": 3.27, "HSE06, relaxed": 2.44}, "calculated_static_permittivity_in_the_correction": 12.2, "charges": [{"charge": "+1", "starting_structures": "28", "hydrogen_is": "H on metal", "hydrogen": [{"nearest_O_Å": 2.604, "its_metals": "Ga at 1.58 Å (4 O), Zn at 1.75 Å (3 O)", "Bader_charge_e": -0.44}], "from_the_chosen_site_Å": 0.38, "film's_change": {"furthest_move": "Zn by 1.96 Å", "move_over_0.5_Å": "4 Zn and 3 O", "bonds_broken": "8 Zn–O", "bonds_made": "1 In–O, 1 Ga–O and 5 Zn–O"}, "atoms_within_3.5_Å_xyz": "H 0.00 0.00 0.00; Ga -1.55 0.20 -0.21; Zn 1.52 -0.09 -0.86; O -1.81 -0.77 1.71; O 1.53 1.86 -1.36; O -1.56 1.45 -1.78; Zn -0.40 -2.14 1.77; O 1.46 -1.86 1.51; O 2.71 0.50 0.62; Zn 1.82 -0.21 2.21; O 1.65 -1.66 -1.83; O -2.46 1.60 0.68; O -0.81 -2.94 -0.07; O -2.86 -0.93 -0.83; Zn -0.89 2.79 1.19; Zn 2.33 2.45 0.42; Zn 0.94 -3.18 -0.86", "H's_wavenumbers_cm⁻¹": [1945, 859, 483], "formation_energy_eV": {"r²SCAN": 2.88, "HSE06": 3.04, "DD-PBE0": 3.46, "HISS": 3.63, "HSE06, relaxed": 3.05}, "of_which_the_images'_correction_in_r²SCAN_eV": 0.13, "a_lower_form_one_hop_away": {"hop": "from H on metal to a hydroxyl", "barrier_in_r²SCAN_eV": 1.0, "formation_energy_eV": {"r²SCAN": 2.81, "HSE06": 2.91, "DD-PBE0": 3.34, "HISS": 3.64, "HSE06, relaxed": 2.94}}, "to_add_for_a_free_energy_eV": {"note": "Those two gases can't be in equilibrium together. In H₂, water sets a far lower potential for O, which wasn't calculated."}}, {"charge": "0", "starting_structures": "6, of which 1 trapped their charge elsewhere in the film and 5 gave electrons to the conduction band"}, {"charge": "−1", "starting_structures": "73, of which 46 gave electrons to the conduction band and 3 trapped their charge elsewhere in the film", "hydrogen_is": "H on metal", "hydrogen": [{"nearest_O_Å": 2.714, "its_metals": "Ga at 1.56 Å (3 O)", "Bader_charge_e": -0.41}], "trapped_electrons": {"of_the_highest_filled_level": "In with 3 O has 28% (and gains 0.96 e), Zn with 3 O has 8% (and gains 0.19 e)", "closest_of_those_metals": "In–Zn at 2.65 Å, against 5.43 in the perfect film"}, "from_the_chosen_site_Å": 0.3, "film's_change": {"furthest_move": "In by 3.74 Å", "move_over_0.5_Å": "1 In, 3 Zn and 4 O", "bonds_broken": "4 In–O and 6 Zn–O", "bonds_made": "2 In–O and 5 Zn–O"}, "atoms_within_3.5_Å_xyz": "H 0.00 0.00 0.00; Ga -1.43 0.49 -0.35; Zn 1.13 0.67 1.90; Zn 1.95 0.19 -1.31; O 2.59 0.61 0.53; Zn -0.38 -1.89 1.95; O -0.83 -2.70 0.08; O 1.47 -1.40 2.10; O -1.55 1.85 -1.65; O -2.41 1.55 0.82; O -2.81 -0.71 -0.77; O 1.48 2.11 -1.54; O 2.05 -1.72 -1.60; O -0.60 1.05 3.00; Zn 0.82 -3.03 -0.80; O -2.12 -1.01 2.27; Zn 2.34 2.59 0.19", "H's_wavenumbers_cm⁻¹": [1895, 654, 557], "trapped_electrons'_Kohn–Sham_level_eV": {"r²SCAN": -0.29, "HSE06": -0.95, "DD-PBE0": -1.77, "HISS": -1.47, "HSE06, relaxed": -0.97}, "formation_energy_eV": {"r²SCAN": 4.52, "HSE06": 4.15, "DD-PBE0": 3.82, "HISS": 4.24, "HSE06, relaxed": 4.12}, "of_which_the_images'_correction_in_r²SCAN_eV": 0.08, "to_add_for_a_free_energy_eV": {"note": "Those two gases can't be in equilibrium together. In H₂, water sets a far lower potential for O, which wasn't calculated."}}], "level_(+1/−1)_from_the_conduction_edge_eV": {"r²SCAN": 0.82, "HSE06": 0.56, "DD-PBE0": 0.18, "HISS": 0.3, "HSE06, relaxed": 0.53}, "that_level_with_the_lower_forms_one_hop_away_eV": {"r²SCAN": 0.85, "HSE06": 0.62, "DD-PBE0": 0.24, "HISS": 0.3, "HSE06, relaxed": 0.59}, "stable_charge_at_the_conduction_edge,_before_any_hop": {"r²SCAN": "+1", "HSE06": "+1", "DD-PBE0": "+1", "HISS": "+1", "HSE06, relaxed": "+1"}, "those_methods_agree_on_it": true, "formation_energy_of_this_site's_vacancy_with_no_H,_before_any_settling_elsewhere,_by_charge_eV": {"+2": {"r²SCAN": 3.46, "HSE06": 3.85, "DD-PBE0": 4.69, "HISS": 5.03, "HSE06, relaxed": 3.91}, "0": {"r²SCAN": 3.14, "HSE06": 3.0, "DD-PBE0": 3.06, "HISS": 3.42, "HSE06, relaxed": 3.0}}, "energy_of_filling_it_from_H₂,_for_each_H,_with_electrons_at_the_conduction_edge_eV": {"from charge 0 to +1": {"r²SCAN": -0.26, "HSE06": 0.03, "DD-PBE0": 0.4, "HISS": 0.21, "HSE06, relaxed": 0.06}, "from charge +2 to +1": {"r²SCAN": -0.59, "HSE06": -0.81, "DD-PBE0": -1.23, "HISS": -1.4, "HSE06, relaxed": -0.85}}, "notes": ["At charge +1, the film doesn't go back once the defect is undone, but in r²SCAN stays 0.10 eV over where it began.", "At charge −1, in r²SCAN, the highest filled level lies over the conduction edge or within 0.3 eV of it, so in a larger cell the band may take its electrons.", "At charge −1, a start whose charge was trapped further off, and so doesn't count as this defect's, lay 0.6 eV lower in the search.", "At charge −1, the film doesn't go back once the defect is undone, but in r²SCAN stays 0.92 eV over where it began."], "note_on_the_runs": "A run of rough relaxations has up to four, with the time of all and the steps of the longest.", "run_times": ["rough r²SCAN relaxations of a search, in our DFT code, 22 runs (156 atoms): 44 to 796 s each on 8 vCPUs (AMD EPYC).", "relaxations with a learned potential, and not DFT, 2 runs (156 atoms): 7 to 8 s each on one shared H100.", "rough r²SCAN relaxations of a search, in our DFT code, 28 runs (156 atoms): 200 to 1,312 s each on 4 vCPUs (AMD EPYC, Intel Xeon).", "r²SCAN relaxation and single point, in our DFT code, 4 runs (156 atoms): 186 to 231 s each on 8 vCPUs (AMD EPYC).", "single points in HSE06, DD-PBE0, HISS, with the search for lower states, in our DFT code, 2 runs (156 atoms): 37 to 42 s each on one H200.", "HSE06 relaxation and single point, in our DFT code, 2 runs (156 atoms): 19 to 30 s each on one H200.", "r²SCAN force constants by finite differences, in our DFT code, 3 runs (156 atoms): 164 to 235 s each on 8 vCPUs (AMD EPYC).", "single points in HSE06, DD-PBE0, HISS, with the search for lower states, in our DFT code (156 atoms): 40 s on one H100.", "HSE06 relaxation and single point, in our DFT code (156 atoms): 34 s on one H100.", "the molecule O₂ in each method, in our DFT code (2 atoms): 50 s on one H200.", "the molecule H₂ in each method, in our DFT code (2 atoms): 51 s on one H200.", "r²SCAN relaxation and single point, in our DFT code (156 atoms): 13 s on one H200.", "single points in r²SCAN, HSE06, DD-PBE0, HISS, with the search for lower states, in our DFT code (156 atoms): 111 s on one H200.", "single points in HSE06, with the search for lower states, in our DFT code (156 atoms): 31 s on one H200."]}